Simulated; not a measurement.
{"series": "Permittivity and gap: anatase TiO₂ with n times 1 Ca for Ti and 2 F for O, in the lowest arrangement found, stress-free", "what_changes": "the share", "about": "These values are gathered from the members' own records, and the series may have further members that aren't given here. A pair of members is compared in the methods that have both. The methods disagree on it if two put it in opposite orders, each by more than any stated margin, and it's otherwise too close to tell if one is within that margin. Signs are counted likewise. A percentage is null where the mean size is within the margin. Agreement between methods doesn't show that they're right.", "quantities": [{"quantity": "1000 over the mean static permittivity", "methods_and_checks": [{"for": ["n = 0"], "about": "DFT in VASP at 0 K, in small ordered cells, from structures that the learned potential PET-MAD proposed. Each functional has its own relaxations. A ferroelectric cell's permittivity is that of one frozen domain. So a dopant or strain that makes it more polar can lower it here, and yet raise it at room temperature, by bringing the Curie point nearer. No such permittivity has a check against measurements. Of the checks against measurements that bear on such cells, r²SCAN+rVV10 passed 1 and missed 2, as the members' records say."}, {"for": ["n = 1 in 16 formula units, Ti₁₅CaO₃₀F₂", "n = 1 in 8 formula units, Ti₇CaO₁₄F₂"], "about": "DFT in VASP at 0 K, in small ordered cells, from structures that the learned potential PET-MAD proposed. Each functional has its own relaxations. A ferroelectric cell's permittivity is that of one frozen domain. So a dopant or strain that makes it more polar can lower it here, and yet raise it at room temperature, by bringing the Curie point nearer. No such permittivity has a check against measurements. Of the checks against measurements that bear on such cells, r²SCAN+rVV10 passed 1 and missed 3, as the members' records say. It missed the check of changes with doping and alloying. A doped cell is one arrangement in one shape of cell, either of which can decide the sign of a change."}], "members": [{"member": "n = 0", "r²SCAN+rVV10": 21.0, "PBEsol": 19.3, "LDA": 22.4}, {"member": "n = 1 in 16 formula units, Ti₁₅CaO₃₀F₂", "r²SCAN+rVV10": 24.7, "PBEsol": 22.9, "LDA": 26.9}, {"member": "n = 1 in 8 formula units, Ti₇CaO₁₄F₂", "note": "By formal charges, its ions' shifts give a polarisation in µC/cm² of 0 in r²SCAN+rVV10, 0 in PBEsol and 7.4 in the LDA. The anatase cell ends in another form in the LDA than in r²SCAN+rVV10 and PBEsol, so their values are for different structures, in which some distances differ by about 2.3 Å or more, even at one volume. Its own record lists a doubt.", "r²SCAN+rVV10": 27.6, "PBEsol": 26.1, "LDA": 22.9}], "agreement": {"margin": 0.4, "all methods": {"on_each_member's_sign": {"agree": 3, "disagree": 0}, "on_each_pair's_order": {"agree": 2, "disagree": 1}}, "PBEsol against r²SCAN+rVV10": {"on_each_member's_sign": {"agree": 3, "disagree": 0}, "on_each_pair's_order": {"agree": 3, "disagree": 0}, "mean_difference": -1.67, "mean_absolute_difference_as_percent_of_the_mean_size": 6.8, "mean_absolute_difference_in_changes_between_members_as_percent_of_their_mean_size": 4.5}, "LDA against r²SCAN+rVV10": {"on_each_member's_sign": {"agree": 3, "disagree": 0}, "on_each_pair's_order": {"agree": 2, "disagree": 1}, "mean_difference": -0.367, "mean_absolute_difference_as_percent_of_the_mean_size": 11.3, "mean_absolute_difference_in_changes_between_members_as_percent_of_their_mean_size": 104.5}}}, {"quantity": "the permittivity between fields of ±1 MV/cm along the most polarisable axis", "methods_and_checks": [{"for": ["n = 0"], "about": "DFT in VASP at 0 K, in small ordered cells, from structures that the learned potential PET-MAD proposed. Each functional has its own relaxations. Of the checks against measurements that bear on such cells, r²SCAN+rVV10 passed none and missed 1, as the members' records say."}, {"for": ["n = 1 in 16 formula units, Ti₁₅CaO₃₀F₂", "n = 1 in 8 formula units, Ti₇CaO₁₄F₂"], "about": "DFT in VASP at 0 K, in small ordered cells, from structures that the learned potential PET-MAD proposed. Each functional has its own relaxations. Of the checks against measurements that bear on such cells, r²SCAN+rVV10 passed none and missed 1, as the members' records say. A doped cell is one arrangement in one shape of cell, either of which can decide the sign of a change."}], "members": [{"member": "n = 0", "r²SCAN+rVV10": 57.3, "PBEsol": 62.6, "LDA": 53.1}, {"member": "n = 1 in 16 formula units, Ti₁₅CaO₃₀F₂", "r²SCAN+rVV10": 48.1, "PBEsol": 51.8, "LDA": 43.5}, {"member": "n = 1 in 8 formula units, Ti₇CaO₁₄F₂", "note": "The anatase cell ends in another form in the LDA than in r²SCAN+rVV10 and PBEsol, so their values are for different structures, in which some distances differ by about 2.3 Å or more, even at one volume. Its own record lists a doubt.", "r²SCAN+rVV10": 43.8, "PBEsol": 46.4, "LDA": 67.0}], "agreement": {"margin": 1.6, "all methods": {"on_each_member's_sign": {"agree": 3, "disagree": 0}, "on_each_pair's_order": {"agree": 1, "disagree": 2}}, "PBEsol against r²SCAN+rVV10": {"on_each_member's_sign": {"agree": 3, "disagree": 0}, "on_each_pair's_order": {"agree": 3, "disagree": 0}, "mean_difference": 3.87, "mean_absolute_difference_as_percent_of_the_mean_size": 7.8, "mean_absolute_difference_in_changes_between_members_as_percent_of_their_mean_size": 20.0}, "LDA against r²SCAN+rVV10": {"on_each_member's_sign": {"agree": 3, "disagree": 0}, "on_each_pair's_order": {"agree": 1, "disagree": 2}, "mean_difference": 4.8, "mean_absolute_difference_as_percent_of_the_mean_size": 21.4, "mean_absolute_difference_in_changes_between_members_as_percent_of_their_mean_size": 205.9}}}, {"quantity": "the gap, in eV", "methods_and_checks": [{"for": ["n = 0"], "about": "DFT in VASP at 0 K, in small ordered cells, from structures that the learned potential PET-MAD proposed. Each functional has its own relaxations, but for the hybrids and any G₀W₀, which are on the r²SCAN+rVV10 structures. Of the checks against measurements that bear on such cells, HSE06 passed 1 and missed none, as the members' records say."}, {"for": ["n = 1 in 16 formula units, Ti₁₅CaO₃₀F₂", "n = 1 in 8 formula units, Ti₇CaO₁₄F₂"], "about": "DFT in VASP at 0 K, in small ordered cells, from structures that the learned potential PET-MAD proposed. Each functional has its own relaxations, but for the hybrids and any G₀W₀, which are on the r²SCAN+rVV10 structures. Of the checks against measurements that bear on such cells, HSE06 passed 1 and missed none, as the members' records say. A doped cell is one arrangement in one shape of cell, either of which can decide the sign of a change."}], "members": [{"member": "n = 0", "r²SCAN+rVV10": 2.55, "PBEsol": 2.14, "LDA": 2.11, "HSE06": 3.69, "dielectric-dependent hybrid": 3.5, "G₀W₀": 3.91}, {"member": "n = 1 in 16 formula units, Ti₁₅CaO₃₀F₂", "r²SCAN+rVV10": 2.57, "PBEsol": 2.18, "LDA": 2.16, "HSE06": 3.74, "dielectric-dependent hybrid": 3.68}, {"member": "n = 1 in 8 formula units, Ti₇CaO₁₄F₂", "note": "The anatase cell ends in another form in the LDA than in r²SCAN+rVV10 and PBEsol, so their values are for different structures, in which some distances differ by about 2.3 Å or more, even at one volume. Its own record lists a doubt.", "r²SCAN+rVV10": 2.52, "PBEsol": 2.13, "LDA": 2.09, "HSE06": 3.7, "dielectric-dependent hybrid": 3.81}], "agreement": {"margin": 0.02, "all methods": {"on_each_member's_sign": {"agree": 3, "disagree": 0}, "on_each_pair's_order": {"agree": 0, "disagree": 2, "too_close_to_tell": 1}}, "PBEsol against r²SCAN+rVV10": {"on_each_member's_sign": {"agree": 3, "disagree": 0}, "on_each_pair's_order": {"agree": 1, "disagree": 0, "too_close_to_tell": 2}, "mean_difference": -0.397, "mean_absolute_difference_as_percent_of_the_mean_size": 15.6, "mean_absolute_difference_in_changes_between_members_as_percent_of_their_mean_size": 40.0}, "LDA against r²SCAN+rVV10": {"on_each_member's_sign": {"agree": 3, "disagree": 0}, "on_each_pair's_order": {"agree": 1, "disagree": 0, "too_close_to_tell": 2}, "mean_difference": -0.427, "mean_absolute_difference_as_percent_of_the_mean_size": 16.8, "mean_absolute_difference_in_changes_between_members_as_percent_of_their_mean_size": 60.0}, "HSE06 against r²SCAN+rVV10": {"on_each_member's_sign": {"agree": 3, "disagree": 0}, "on_each_pair's_order": {"agree": 1, "disagree": 0, "too_close_to_tell": 2}, "mean_difference": 1.16, "mean_absolute_difference_as_percent_of_the_mean_size": 45.7, "mean_absolute_difference_in_changes_between_members_as_percent_of_their_mean_size": 80.0}, "dielectric-dependent hybrid against r²SCAN+rVV10": {"on_each_member's_sign": {"agree": 3, "disagree": 0}, "on_each_pair's_order": {"agree": 0, "disagree": 2, "too_close_to_tell": 1}, "mean_difference": 1.12, "mean_absolute_difference_as_percent_of_the_mean_size": 43.8, "mean_absolute_difference_in_changes_between_members_as_percent_of_their_mean_size": 680.0}}}]}